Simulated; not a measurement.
{"series": "The I2 stacking fault on (0 0 0 1) in hcp Ti, by normal strain", "what_changes": "the normal strain", "about": "These values are gathered from the members' own records, and the series may have further members that aren't given here. A pair of members is compared in the methods that have both. The methods disagree on it if two put it in opposite orders, each by more than any stated margin, and it's otherwise too close to tell if one is within that margin. Signs are counted likewise. A percentage is null where the mean size is within the margin. Agreement between methods doesn't show that they're right.", "quantities": [{"quantity": "the fault's energy, in mJ/m²", "methods_and_checks": [{"for": ["−3% of normal strain", "+3% of normal strain"], "about": "r²SCAN relaxed a member in the DFT code, with plane waves and PAW, and any other functional is a single point on that structure, scaled to its own volume but for HSE06 and TASK. The strain lies along the normal, with the plane's lattice held. Every functional's energy is at r²SCAN's constant normal stress, and counts the work done against that, which is most of the strain's effect, so their agreement on it says little. Against measured intrinsic faults in eight fcc metals, three of them from compilations, the median error was 7% (11 mJ/m²) in r²SCAN, 9% in PBEsol and 21% in RPBE. Other stackings weren't checked, nor any hcp metal but Co. The effect of strain or of carriers hasn't been checked against measurements."}, {"for": ["none"], "about": "r²SCAN relaxed a member in the DFT code, with plane waves and PAW, and any other functional is a single point on that structure, scaled to its own volume but for HSE06 and TASK. Against measured intrinsic faults in eight fcc metals, three of them from compilations, the median error was 7% (11 mJ/m²) in r²SCAN, 9% in PBEsol and 21% in RPBE. Other stackings weren't checked, nor any hcp metal but Co."}], "members": [{"member": "−3% of normal strain", "r2SCAN": 395.0, "PBEsol": 360.0, "RPBE": 341.0, "LDA": 360.0}, {"member": "none", "r2SCAN": 343.0, "PBEsol": 324.0, "RPBE": 295.0, "LDA": 334.0}, {"member": "+3% of normal strain", "r2SCAN": 295.0, "PBEsol": 291.0, "RPBE": 255.0, "LDA": 308.0}], "agreement": {"margin": 2.0, "all methods": {"on_each_member's_sign": {"agree": 3, "disagree": 0}, "on_each_pair's_order": {"agree": 3, "disagree": 0}}, "PBEsol against r2SCAN": {"on_each_member's_sign": {"agree": 3, "disagree": 0}, "on_each_pair's_order": {"agree": 3, "disagree": 0}, "mean_difference": -19.3, "mean_absolute_difference_as_percent_of_the_mean_size": 5.6, "mean_absolute_difference_in_changes_between_members_as_percent_of_their_mean_size": 31.0}, "RPBE against r2SCAN": {"on_each_member's_sign": {"agree": 3, "disagree": 0}, "on_each_pair's_order": {"agree": 3, "disagree": 0}, "mean_difference": -47.3, "mean_absolute_difference_as_percent_of_the_mean_size": 13.7, "mean_absolute_difference_in_changes_between_members_as_percent_of_their_mean_size": 14.0}, "LDA against r2SCAN": {"on_each_member's_sign": {"agree": 3, "disagree": 0}, "on_each_pair's_order": {"agree": 3, "disagree": 0}, "mean_difference": -10.3, "mean_absolute_difference_as_percent_of_the_mean_size": 5.5, "mean_absolute_difference_in_changes_between_members_as_percent_of_their_mean_size": 48.0}}}]}